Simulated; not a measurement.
{"formula": "BaInAs", "space_group": "P4/nmm", "property": "band gap", "method": {"name": "HSE06, without phonons or spin–orbit coupling, but for the values that name the coupling", "program": "dft", "known_error": "In our tests HSE06 closed several narrow gaps, of up to 0.3 eV, and an optical one of 0.75 eV. A zero can also be false where the real crystal has a lower symmetry."}, "caution": "The crystal's structure or ground state is in some doubt; see the notes after the results.", "values": {"band_gap_eV": 0.0, "band_gap_with_spin_orbit_eV": 0.0}, "structure": {"origin_choice": 2, "cell": {"a": 4.647, "c": 9.577}, "sites": [["Ba", "2c", 0.25, 0.25, 0.1686], ["In", "2c", 0.25, 0.25, 0.5566], ["As", "2c", 0.25, 0.25, 0.8225]], "relaxed_in": "r²SCAN+rVV10", "starting_structure": "a calculated one from the Alexandria database"}, "ground_state": {"method": "r²SCAN+rVV10", "program": "dft", "energy_above_hull_meV_per_atom": 135, "band_gap_eV": 0.0, "magnetic_order": "none"}, "notes_on_the_results": {"notes": ["When HSE06 is made self-consistent with spin–orbit coupling, there is still no gap.", "The remaining notes are on the crystal's structure and ground state.", "The crystal lies 135 meV per atom above another structure of this formula, one from OQMD in space group Pnma."]}, "run_times": {"this_property": ["HSE06 single point with band energies (6 atoms, 64 k-points, bands at 1 k-point): 14 s on 16 vCPUs (Intel Xeon).", "r²SCAN+SOC single point with band energies (6 atoms, 128 k-points, with a search for the band edges over many further k-points): 14 s on 16 vCPUs (Intel Xeon).", "HSE06+SOC single point with band energies (6 atoms, 64 k-points, bands at 1 k-point): 72 s on 16 vCPUs (Intel Xeon).", "r²SCAN single point, 2 runs (6 atoms): 9 s (75 k-points) and 20 s (432 k-points) on 4 vCPUs (Intel Xeon).", "r²SCAN single point with band energies (6 atoms, 216 k-points, bands at 121 k-points): 32 s on 4 vCPUs (Intel Xeon).", "Together these used 31 vCPU-minutes."]}}